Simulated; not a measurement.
{"formula": "CsTbCdSe3", "space_group": "Cmcm", "property": "relaxed structure and ground state", "method": {"name": "vdW-DF2", "program": "VASP 6.6.1", "in_general": "The crystal is relaxed with density functional theory in VASP, a plane-wave PAW code, using vdW-DF2, a nonlocal van der Waals functional, with spin. DFT starts from a learned potential's guess (PET-MAD or PET-OMat) where that lies near the starting structure, and from the starting structure too where the guess goes far. A few collinear magnetic orders are tried wherever a moment survives, and the relaxation keeps the starting symmetry unless such an order lowers it. All this is at 0 K, for perfectly ordered crystals, without zero-point energy, spin–orbit coupling or a Hubbard U. VASP gives the energies, forces and stresses, and our own optimiser moves the atoms and the cell, with the stress corrected for the finite cutoff.", "caveats": ["Holding 4f in the core can leave false steps in formation energy against La and Lu, which keep it in the valence. We haven't measured them in vdW-DF2. A frozen 4f shell overstates the lanthanides' contraction. In our r²SCAN tests against measured cells, insulators' volumes were typically 2% too large with Pr or Nd and 1 to 2% too small with Dy to Tm, against 0.5% too large with Y, La or Lu.", "Our PAW files hold the 4f electrons of Tb in the core, as those of a trivalent ion, so its 4f moments and levels are left out unless a method treats that shell by name."]}, "notes": ["Tb is calculated as trivalent, with its 4f electrons held in the core, so their moment and levels are left out.", "Holding 4f in the core can leave false steps in formation energy against La and Lu, which keep it in the valence. We haven't measured them in vdW-DF2. A frozen 4f shell overstates the lanthanides' contraction. In our r²SCAN tests against measured cells, insulators' volumes were typically 2% too large with Pr or Nd and 1 to 2% too small with Dy to Tm, against 0.5% too large with Y, La or Lu."], "structure": {"cell": {"a": 4.421, "b": 16.355, "c": 11.511}, "sites": [["Cs", "4c", 0, 0.2591, 0.25], ["Tb", "4a", 0, 0, 0], ["Cd", "4c", 0, 0.5456, 0.25], ["Se", "4c", 0, 0.942, 0.25], ["Se", "8f", 0, 0.3795, 0.5433]], "relaxed_in": "vdW-DF2", "starting_structure": "a measured one from the Crystallography Open Database", "before_relaxation": {"space_group": "Cmcm", "cell": {"a": 4.261, "b": 15.832, "c": 11.11}, "sites": [["Cs", "4c", 0, 0.2574, 0.25], ["Tb", "4a", 0, 0, 0], ["Cd", "4c", 0, 0.5416, 0.25], ["Se", "4c", 0, 0.9402, 0.25], ["Se", "8f", 0, 0.3793, 0.546]]}}, "values": {"volume_Å3_per_atom": 34.68, "density_g_per_cm3": 5.12, "formation_energy_eV_per_atom": -1.411, "band_gap_eV": 1.72, "least_direct_gap_eV": 1.72, "magnetic_order_without_4f_moments": "none"}, "measured": ["Measured at 153 K: a = 4.261 Å, b = 15.832 Å and c = 11.110 Å (Mitchell et al., Inorganic Chemistry, 2003; COD 4313793). The relaxed volume is 11.1% larger. In the measured cell, the relaxed fractional coordinates put every atom within 0.07 Å of its measured place."], "notes_on_the_results": {"notes": ["Relaxed CsTbCdSe₃: space group Cmcm, 12 atoms in the primitive cell, 34.68 Å³ per atom, 5.12 g/cm³", "Neighbours: Cs has 8 Se (2 at 3.72, 2 at 3.91 and 4 at 3.96 Å). Tb has 6 Se (4 at 3.00 and 2 at 3.03 Å) [TbSe₆ octahedron, angles 85 to 95°]. Cd has 4 Se (2 at 2.68 and 2 at 2.79 Å) [CdSe₄ tetrahedron, angles 105 to 125°]. Se1 has 2 Cd at 2.79 Å, 2 Tb at 3.03 Å and 2 Cs at 3.72 Å. Se2 has 1 Cd at 2.68 Å, 2 Tb at 3.00 Å and 3 Cs (1 at 3.91 and 2 at 3.96 Å). The shortest Tb–Cd distance is 3.70 Å.", "Formation energy: −1.411 eV per atom, from bcc Cs (space group Im-3m), hcp Tb (space group P6_3/mmc), hcp Cd (space group P6_3/mmc) and trigonal Se (space group P3_121).", "Magnetism: no moments survive from a start with parallel spins. Tb's 4f moment is left out, since its 4f electrons are held in the core.", "Band gap (vdW-DF2): 1.72 eV, direct, at Γ."]}, "run_times": {"this_calculation": ["VASP, vdW-DF2 single point, 2 runs (12 atoms): 71 s (16 k-points, spin-polarised, light settings) and 2.2 min (81 k-points) on 16 vCPUs (AMD EPYC).", "The learned potential PET-OMat, finite-difference Hessian to precondition DFT's relaxation (12 atoms): 9 s on 4 vCPUs (AMD EPYC).", "VASP, vdW-DF2 relaxation (12 atoms, 16 k-points, 5 steps): 3.1 min on 16 vCPUs (AMD EPYC).", "VASP, vdW-DF2 single point with band energies (12 atoms, 24 k-points, bands at 53 k-points): 1.7 min on 16 vCPUs (AMD EPYC).", "Together these used 2.2 vCPU-hours."]}}